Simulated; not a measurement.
{"formula": "Ca2Ir4CuGe3", "space_group": "P-4m2", "property": "Mössbauer parameters", "of": {"nucleus": "193Ir"}, "method": {"name": "r²SCAN", "program": "dft", "known_error": "These runs use's own PAW data, which differ from the ground state's."}, "notes": ["Spin–orbit coupling is left out, which can move the gradients at and beside Ir. In our tests it moved some heavy elements' by next to nothing, and Bi's in Bi₂Se₃ by over half."], "values": {"sites": {"Ir1": {"isomer_shift_mm_per_s": -0.41, "quadrupole_splitting_mm_per_s": 3.27, "Vzz_1e21_V_per_m2": 21.2, "asymmetry": 0, "Vzz_axis": "along c"}, "Ir2": {"isomer_shift_mm_per_s": -0.45, "quadrupole_splitting_mm_per_s": 3.23, "Vzz_1e21_V_per_m2": 20.9, "asymmetry": 0, "Vzz_axis": "along c"}, "Ir3": {"isomer_shift_mm_per_s": 0.82, "quadrupole_splitting_mm_per_s": -2.34, "Vzz_1e21_V_per_m2": -14.7, "asymmetry": 0.46, "Vzz_axis": "along c (towards a neighbouring Ge)"}}, "mean_isomer_shift_mm_per_s": 0.2}, "structure": {"cell": {"a": 4.158, "c": 10.184}, "sites": [["Ca", "2g", 0, 0.5, 0.2551], ["Ir", "1a", 0, 0, 0], ["Ir", "1b", 0.5, 0.5, 0], ["Ir", "2g", 0, 0.5, 0.6332], ["Cu", "1c", 0.5, 0.5, 0.5], ["Ge", "1d", 0, 0, 0.5], ["Ge", "2g", 0, 0.5, 0.87]], "relaxed_in": "r²SCAN", "starting_structure": "a calculated one from the Alexandria database"}, "ground_state": {"method": "r²SCAN", "program": "dft", "energy_above_hull_meV_per_atom": 35, "magnetic_order": "none"}, "notes_on_the_results": {"notes": ["The parameters are for atoms at rest. Velocities are for the γ ray of 73 keV. The splitting has the sign of eQVzz, for the ground level's tabulated quadrupole moment Q of +751 mb (Stone, IAEA, INDC(NDS)-0833, 2021). A site's number counts its element's sites in the structure's order.", "By Löwdin's projections in the DFT code, Ir1's d orbitals hold 8.13 electrons, and dxy + dx²−y² − (dxz + dyz)/2 − dz² is −0.20, with z along the axis of Vzz; Ir2's d orbitals hold 8.14 electrons, and dxy + dx²−y² − (dxz + dyz)/2 − dz² is −0.24, with z along the axis of Vzz; Ir3's d orbitals hold 8.28 electrons, and dxy + dx²−y² − (dxz + dyz)/2 − dz² is +0.11, with z along the axis of Vzz. These counts move charge from anions to cations, so they compare only between sites with like neighbours, and to about 0.03 electron. A positive imbalance makes Vzz more positive, but uneven p orbitals, which aren't counted, often outweigh it.", "The isomer shift is against Ir metal, from the density at the nucleus by a straight line that is fitted to the measured shifts of 7 sites. So few sites make the known error itself unsure, and five of them are complex ions, which we calculated in salts of our own choice."]}, "run_times": {"this_property": ["r²SCAN single point with electric field gradients (10 atoms, 2,250 k-points): 3.0 min on 4 vCPUs (Intel Xeon).", "r²SCAN single point with electric field gradients on a coarser k-mesh as a check (10 atoms, 1,024 k-points): 85 s on 4 vCPUs (Intel Xeon).", "r²SCAN single point (10 atoms, 486 k-points): 53 s on 4 vCPUs (Intel Xeon).", "Together these used 21 vCPU-minutes."]}}